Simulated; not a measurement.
{"formula": "Mn3FeSn2(PO4)6", "space_group": "P1", "property": "band gap and magnetic moments under pressure", "method": {"name": "r²SCAN+U (U = 1.7 eV on Mn and 2.5 eV on Fe), from cells of slightly less and more volume with the shape and atoms relaxed, at 0 K", "program": "dft", "known_error": "In our tests of r²SCAN on nine mostly stiff crystals without moments, the gap's dE/d ln V was on average 1.0 eV from the measured one and its dE/dP 7 meV per GPa, though a soft crystal's error per GPa can be many times that, and those tests say nothing of a magnet's slopes."}, "notes": ["The slopes leave out spin–orbit coupling, which can change them.", "The remaining notes are on the crystal's structure and ground state.", "In our tests on oxides, the gap in r²SCAN with a U missed measured ones by 0.5 eV on average, and was about as often too wide as too narrow.", "r²SCAN+U can choose the wrong magnetic order, or give one to a crystal that really has none.", "With a U, an order of the d orbitals can distort a crystal far more than it really does."], "caution": "Some of these results are doubtful; see the notes after them.", "structure": {"cell": {"a": 8.388, "b": 8.443, "c": 8.511, "alpha": 61.75, "beta": 62.19, "gamma": 62.35}, "sites": [["Mn", "1a", 0, 0, 0], ["Mn", "1a", 0.1825, 0.2035, 0.182], ["Mn", "1a", 0.4858, 0.5003, 0.4937], ["Fe", "1a", 0.6892, 0.7024, 0.69], ["Sn", "1a", 0.3391, 0.3499, 0.3409], ["Sn", "1a", 0.8407, 0.8522, 0.8445], ["P", "1a", 0.093, 0.7931, 0.403], ["P", "1a", 0.2875, 0.6016, 0.8923], ["P", "1a", 0.4021, 0.1019, 0.7824], ["P", "1a", 0.59, 0.8986, 0.2962], ["P", "1a", 0.7836, 0.4106, 0.0893], ["P", "1a", 0.8837, 0.3063, 0.5938], ["O", "1a", 0.0286, 0.8166, 0.2541], ["O", "1a", 0.086, 0.2948, 0.4446], ["O", "1a", 0.0857, 0.7554, 0.91], ["O", "1a", 0.1598, 0.9466, 0.3666], ["O", "1a", 0.2512, 0.0368, 0.8075], ["O", "1a", 0.251, 0.5898, 0.424], ["O", "1a", 0.2764, 0.4541, 0.0954], ["O", "1a", 0.3206, 0.5218, 0.7523], ["O", "1a", 0.3723, 0.1625, 0.935], ["O", "1a", 0.4228, 0.2607, 0.5796], ["O", "1a", 0.4389, 0.0997, 0.2843], ["O", "1a", 0.4418, 0.6811, 0.8387], ["O", "1a", 0.5124, 0.7449, 0.3462], ["O", "1a", 0.5781, 0.4271, 0.235], ["O", "1a", 0.606, 0.9491, 0.7568], ["O", "1a", 0.6721, 0.8542, 0.4429], ["O", "1a", 0.7317, 0.3512, 0.517], ["O", "1a", 0.7362, 0.9147, 0.0938], ["O", "1a", 0.7595, 0.6153, 0.9346], ["O", "1a", 0.8328, 0.2576, 0.0176], ["O", "1a", 0.8366, 0.4562, 0.6717], ["O", "1a", 0.8991, 0.1033, 0.7422], ["O", "1a", 0.9247, 0.3894, 0.164], ["O", "1a", 0.9394, 0.7704, 0.6047]], "relaxed_in": "r²SCAN+U (U = 1.7 eV on Mn and 2.5 eV on Fe)", "starting_structure": "a calculated one from the Alexandria database"}, "values": {"gap_slope_with_pressure_meV_per_GPa": null, "gap_slope_with_log_volume_eV": null, "least_direct_gap_slope_with_log_volume_eV": null, "log_moment_slope_with_log_volume": null, "hydrostatic_bulk_modulus_GPa": null}, "ground_state": {"method": "r²SCAN+U", "program": "dft", "energy_above_hull_meV_per_atom": 97, "band_gap_eV": 0.38, "band_gap_with_spin_orbit_eV": 0.38, "magnetic_order": "ferrimagnetic"}, "notes_on_the_results": {"notes": ["Under pressure the cell's shape doesn't follow smoothly, so the numbers that follow may be far off, and don't count as results. With 1% less and more volume (steps of 0.01 in ln V), and the shape and atoms relaxed, in the same magnetic order, the pressure changes by +1.37 and −1.33 GPa, which is a bulk modulus of 135 GPa. Each 1% of volume changes a by 0.39%, b by 0.42% and c by 0.44%, and the angles too. The r²SCAN+U gap changes by +14 meV when squeezed and by −13 meV when stretched, so dE/d ln V is −1.34 eV and dE/dP is 9.9 meV per GPa. The least direct gap changes by +16 meV when squeezed and by −15 meV when stretched, so its dE/d ln V is −1.54 eV and its dE/dP is 11.4 meV per GPa. The integral of the spin density's size, which is 0.53 μB per atom, changes by −0.07% when squeezed and by +0.08% when stretched, so d ln m/d ln V is 0.08. The net moment doesn't change.", "Its elastic constants didn't settle whether the structure is mechanically stable, and these results are for it with its symmetry kept.", "The remaining notes are on the crystal's structure and ground state.", "The crystal's relaxation began in space group R3 with 36 atoms in the primitive cell, and didn't keep that symmetry."]}, "run_times": {"this_property": ["r²SCAN+U relaxation in a fixed cell, 11 runs (36 atoms, 108 k-points, spin-polarised): from 3.4 min (4 steps) to 14 min (7 steps) on 16 vCPUs, summing to 83 min.", "r²SCAN+U single point with band energies, 3 runs (36 atoms, 108 k-points, bands at 51 k-points, spin-polarised): 2.0 to 2.7 min each on 16 vCPUs (AMD EPYC), summing to 6.9 min.", "Together these used 24 vCPU-hours."]}}